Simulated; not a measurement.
{"material": "amorphous Al₀.₆Si₀.₄O₁.₇ on 4H-SiC", "family": "amorphous insulators on GaN and silicon carbide", "design": {"channel": "4H-SiC", "host": "Al", "guest": "Si", "share": 0.4, "nitrogen": 0}, "what": "one periodic stack of amorphous Al₀.₆Si₀.₄O₁.₇ and 4H-SiC(0001), with two interfaces", "formula": "Al24C120H24O80Si136", "method": "Quenched from the melt with the learned potential PET-MAD, and partly relaxed in r²SCAN with the channel's inner planes held. The barriers use this stack's line-up, HSE06 edges for the channel, and dielectric-dependent PBE0 edges for the vibrating glass. The channel is two mirrored halves, whose backs are capped with hydrogen and face each other across a gap.", "check_against_measurements": {"summary": "Barriers for holes were compared with 18 photoemission values from three groups, mostly of simple oxides on GaN. A change of insulator within one group's values was 0.63 eV off, against 1.03 eV for predicting no change, but among the metal oxides alone it was hardly better than predicting no change. Barriers for electrons failed the same check (1.6 eV off, no better than no change), and oxynitrides, the interface's own dipole and the other properties are unchecked.", "properties": {"barrier for holes": {"bar": "missed, with an error in a change of 0.63 eV, where 0.5 was allowed and predicting no change gives 1.03", "least_change_taken_as_resolved": "0.65 eV"}}, "failed": {"barrier for electrons": "an error in a change of 1.63 eV, against a bar of 0.50 and 1.60 for predicting no change"}}, "caveats": ["The hybrid's gaps of these glasses can miss those of real films by about 2 eV either way. Silica's is 9.9 eV against a measured 8.9 (Afanas'ev and Stesmans, 2000), and MgO's barriers on GaN are 2.3 eV for holes and 0.1 for electrons, against a measured 1.2 and 2.8 (Supardan and colleagues, 2019)."], "caution": "Some of these results are doubtful; see the notes after them.", "against_photoemission": "This very pair wasn't compared. In the check's Al₂O₃ on 4H-SiC, the insulator's conduction edge over the channel's valence edge is 0.82 eV below one group's measured value, and the barrier for holes is 0.71 eV above one group's measured value. This design may miss by another amount.", "quench_ps": 13.8, "barriers_ev": {"electrons": 2.422, "holes": 2.58}, "r2scan_gap_at_one_k_point_ev": 2.29, "largest_force_left_ev_angstrom": 0.047, "structure_from_learned_potential": {"lattice_angstrom": [[9.228, 5.328, 0.0], [-9.228, 5.328, 0.0], [0.0, 0.0, 44.93]], "sites_fractional": [["Si", 0.0009, 0.5072, 0.6114], ["Si", 0.1649, 0.834, 0.609], ["Si", 0.0023, 0.0013, 0.6074], ["Si", 0.1718, 0.327, 0.6125], ["Si", 0.3272, 0.6683, 0.6121], ["Si", 0.335, 0.165, 0.6079], ["Si", 0.4971, 0.4958, 0.6119], ["Si", 0.6671, 0.8357, 0.6039], ["Si", 0.5021, 0.0061, 0.6089], ["Si", 0.6726, 0.3422, 0.6107], ["Si", 0.8388, 0.6714, 0.6108], ["Si", 0.8318, 0.1699, 0.6091], ["C", 0.1655, 0.6681, 0.5954], ["C", 0.3338, 0.998, 0.5953], ["C", 0.1683, 0.1659, 0.5944], ["C", 0.3329, 0.5014, 0.5981], ["C", 0.4994, 0.8347, 0.5969], ["C", 0.5023, 0.3351, 0.5957], ["C", 0.6669, 0.6666, 0.5981], ["C", 0.8335, 0.0026, 0.5951], ["C", 0.6677, 0.172, 0.5953], ["C", 0.8362, 0.5058, 0.5954], ["C", 0.9993, 0.8341, 0.5948], ["C", 0.004, 0.3362, 0.5988], ["Si", 0.1659, 0.6662, 0.554], ["Si", 0.3334, 0.9996, 0.5535], ["Si", 0.1673, 0.1671, 0.5533], ["Si", 0.3323, 0.4995, 0.5551], ["Si", 0.4992, 0.8332, 0.5536], ["Si", 0.5004, 0.3338, 0.554], ["Si", 0.6665, 0.6657, 0.5539], ["Si", 0.8333, 0.0007, 0.5528], ["Si", 0.6667, 0.1684, 0.5537], ["Si", 0.8343, 0.5012, 0.554], ["Si", 0.0001, 0.8327, 0.5533], ["Si", 0.0014, 0.3347, 0.5551], ["C", 0.1667, 0.5, 0.54], ["C", 0.3333, 0.8333, 0.54], ["C", 0.1667, 1.0, 0.54], ["C", 0.3333, 0.3333, 0.54], ["C", 0.5, 0.6667, 0.54], ["C", 0.5, 0.1667, 0.54], ["C", 0.6667, 0.5, 0.54], ["C", 0.8333, 0.8333, 0.54], ["C", 0.6667, 1.0, 0.54], ["C", 0.8333, 0.3333, 0.54], ["C", 0.0, 0.6667, 0.54], ["C", 0.0, 0.1667, 0.54], ["Si", 0.1667, 0.5, 0.4978], ["Si", 0.3333, 0.8333, 0.4978], ["Si", 0.1667, 1.0, 0.4978], ["Si", 0.3333, 0.3333, 0.4978], ["Si", 0.5, 0.6667, 0.4978], ["Si", 0.5, 0.1667, 0.4978], ["Si", 0.6667, 0.5, 0.4978], ["Si", 0.8333, 0.8333, 0.4978], ["Si", 0.6667, 1.0, 0.4978], ["Si", 0.8333, 0.3333, 0.4978], ["Si", 0.0, 0.6667, 0.4978], ["Si", 0.0, 0.1667, 0.4978], ["C", 0.1667, 0.6667, 0.4838], ["C", 0.3333, 0.0, 0.4838], ["C", 0.1667, 0.1667, 0.4838], ["C", 0.3333, 0.5, 0.4838], ["C", 0.5, 0.8333, 0.4838], ["C", 0.5, 0.3333, 0.4838], ["C", 0.6667, 0.6667, 0.4838], ["C", 0.8333, 0.0, 0.4838], ["C", 0.6667, 0.1667, 0.4838], ["C", 0.8333, 0.5, 0.4838], ["C", 0.0, 0.8333, 0.4838], ["C", 0.0, 0.3333, 0.4838], ["Si", 0.1667, 0.6667, 0.4418], ["Si", 0.3333, 0.0, 0.4418], ["Si", 0.1667, 0.1667, 0.4418], ["Si", 0.3333, 0.5, 0.4418], ["Si", 0.5, 0.8333, 0.4418], ["Si", 0.5, 0.3333, 0.4418], ["Si", 0.6667, 0.6667, 0.4418], ["Si", 0.8333, 0.0, 0.4418], ["Si", 0.6667, 0.1667, 0.4418], ["Si", 0.8333, 0.5, 0.4418], ["Si", 0.0, 0.8333, 0.4418], ["Si", 0.0, 0.3333, 0.4418], ["C", 1.0, 0.5, 0.4279], ["C", 0.1667, 0.8333, 0.4279], ["C", 0.0, 0.0, 0.4279], ["C", 0.1667, 0.3333, 0.4279], ["C", 0.3333, 0.6667, 0.4279], ["C", 0.3333, 0.1667, 0.4279], ["C", 0.5, 0.5, 0.4279], ["C", 0.6667, 0.8333, 0.4279], ["C", 0.5, 1.0, 0.4279], ["C", 0.6667, 0.3333, 0.4279], ["C", 0.8333, 0.6667, 0.4279], ["C", 0.8333, 0.1667, 0.4279], ["Si", 1.0, 0.5, 0.3858], ["Si", 0.1667, 0.8333, 0.3858], ["Si", 0.0, 0.0, 0.3858], ["Si", 0.1667, 0.3333, 0.3858], ["Si", 0.3333, 0.6667, 0.3858], ["Si", 0.3333, 0.1667, 0.3858], ["Si", 0.5, 0.5, 0.3858], ["Si", 0.6667, 0.8333, 0.3858], ["Si", 0.5, 1.0, 0.3858], ["Si", 0.6667, 0.3333, 0.3858], ["Si", 0.8333, 0.6667, 0.3858], ["Si", 0.8333, 0.1667, 0.3858], ["C", 0.1667, 0.6667, 0.3717], ["C", 0.3333, 0.0, 0.3717], ["C", 0.1667, 0.1667, 0.3717], ["C", 0.3333, 0.5, 0.3717], ["C", 0.5, 0.8333, 0.3717], ["C", 0.5, 0.3333, 0.3717], ["C", 0.6667, 0.6667, 0.3717], ["C", 0.8333, 0.0, 0.3717], ["C", 0.6667, 0.1667, 0.3717], ["C", 0.8333, 0.5, 0.3717], ["C", 0.0, 0.8333, 0.3717], ["C", 0.0, 0.3333, 0.3717], ["H", 0.1667, 0.6667, 0.3479], ["H", 0.3333, 0.0, 0.3479], ["H", 0.1667, 0.1667, 0.3479], ["H", 0.3333, 0.5, 0.3479], ["H", 0.5, 0.8333, 0.3479], ["H", 0.5, 0.3333, 0.3479], ["H", 0.6667, 0.6667, 0.3479], ["H", 0.8333, 0.0, 0.3479], ["H", 0.6667, 0.1667, 0.3479], ["H", 0.8333, 0.5, 0.3479], ["H", 0.0, 0.8333, 0.3479], ["H", 0.0, 0.3333, 0.3479], ["Si", 0.0052, 0.5051, 0.9995], ["Si", 0.169, 0.8362, 0.0008], ["Si", 0.9978, 0.0074, 0.9988], ["Si", 0.1687, 0.3385, 0.9994], ["Si", 0.3335, 0.6685, 0.0019], ["Si", 0.3377, 0.1768, 0.9988], ["Si", 0.5059, 0.5046, 0.9988], ["Si", 0.6695, 0.8414, 0.9997], ["Si", 0.4976, 0.0062, 0.9998], ["Si", 0.6667, 0.3368, 0.0012], ["Si", 0.8368, 0.674, 0.9987], ["Si", 0.8289, 0.1695, 0.0019], ["C", 0.1672, 0.6686, 0.0155], ["C", 0.3342, 0.0071, 0.0139], ["C", 0.1671, 0.1708, 0.0124], ["C", 0.3375, 0.5017, 0.0139], ["C", 0.501, 0.839, 0.0129], ["C", 0.5032, 0.34, 0.0146], ["C", 0.6683, 0.6731, 0.0129], ["C", 0.833, 0.0048, 0.0149], ["C", 0.6646, 0.1697, 0.0148], ["C", 0.8365, 0.5047, 0.0126], ["C", 0.0013, 0.8403, 0.0128], ["C", 0.9995, 0.3352, 0.0136], ["Si", 0.1663, 0.6666, 0.0566], ["Si", 0.3336, 0.0015, 0.0559], ["Si", 0.1667, 0.1672, 0.0554], ["Si", 0.3343, 0.4997, 0.056], ["Si", 0.5002, 0.8345, 0.0558], ["Si", 0.5004, 0.3346, 0.0562], ["Si", 0.6666, 0.6676, 0.0556], ["Si", 0.8335, 0.0005, 0.0565], ["Si", 0.6659, 0.1669, 0.0566], ["Si", 0.8343, 0.5012, 0.0555], ["Si", 0.0, 0.8348, 0.0555], ["Si", 0.0001, 0.3337, 0.056], ["C", 0.1667, 0.5, 0.0699], ["C", 0.3333, 0.8333, 0.0699], ["C", 0.1667, 1.0, 0.0699], ["C", 0.3333, 0.3333, 0.0699], ["C", 0.5, 0.6667, 0.0699], ["C", 0.5, 0.1667, 0.0699], ["C", 0.6667, 0.5, 0.0699], ["C", 0.8333, 0.8333, 0.0699], ["C", 0.6667, 1.0, 0.0699], ["C", 0.8333, 0.3333, 0.0699], ["C", 0.0, 0.6667, 0.0699], ["C", 0.0, 0.1667, 0.0699], ["Si", 0.1667, 0.5, 0.1121], ["Si", 0.3333, 0.8333, 0.1121], ["Si", 0.1667, 1.0, 0.1121], ["Si", 0.3333, 0.3333, 0.1121], ["Si", 0.5, 0.6667, 0.1121], ["Si", 0.5, 0.1667, 0.1121], ["Si", 0.6667, 0.5, 0.1121], ["Si", 0.8333, 0.8333, 0.1121], ["Si", 0.6667, 1.0, 0.1121], ["Si", 0.8333, 0.3333, 0.1121], ["Si", 0.0, 0.6667, 0.1121], ["Si", 0.0, 0.1667, 0.1121], ["C", 0.1667, 0.6667, 0.1261], ["C", 0.3333, 0.0, 0.1261], ["C", 0.1667, 0.1667, 0.1261], ["C", 0.3333, 0.5, 0.1261], ["C", 0.5, 0.8333, 0.1261], ["C", 0.5, 0.3333, 0.1261], ["C", 0.6667, 0.6667, 0.1261], ["C", 0.8333, 0.0, 0.1261], ["C", 0.6667, 0.1667, 0.1261], ["C", 0.8333, 0.5, 0.1261], ["C", 0.0, 0.8333, 0.1261], ["C", 0.0, 0.3333, 0.1261], ["Si", 0.1667, 0.6667, 0.1681], ["Si", 0.3333, 0.0, 0.1681], ["Si", 0.1667, 0.1667, 0.1681], ["Si", 0.3333, 0.5, 0.1681], ["Si", 0.5, 0.8333, 0.1681], ["Si", 0.5, 0.3333, 0.1681], ["Si", 0.6667, 0.6667, 0.1681], ["Si", 0.8333, 0.0, 0.1681], ["Si", 0.6667, 0.1667, 0.1681], ["Si", 0.8333, 0.5, 0.1681], ["Si", 0.0, 0.8333, 0.1681], ["Si", 0.0, 0.3333, 0.1681], ["C", 1.0, 0.5, 0.182], ["C", 0.1667, 0.8333, 0.182], ["C", 0.0, 0.0, 0.182], ["C", 0.1667, 0.3333, 0.182], ["C", 0.3333, 0.6667, 0.182], ["C", 0.3333, 0.1667, 0.182], ["C", 0.5, 0.5, 0.182], ["C", 0.6667, 0.8333, 0.182], ["C", 0.5, 1.0, 0.182], ["C", 0.6667, 0.3333, 0.182], ["C", 0.8333, 0.6667, 0.182], ["C", 0.8333, 0.1667, 0.182], ["Si", 1.0, 0.5, 0.2242], ["Si", 0.1667, 0.8333, 0.2242], ["Si", 0.0, 0.0, 0.2242], ["Si", 0.1667, 0.3333, 0.2242], ["Si", 0.3333, 0.6667, 0.2242], ["Si", 0.3333, 0.1667, 0.2242], ["Si", 0.5, 0.5, 0.2242], ["Si", 0.6667, 0.8333, 0.2242], ["Si", 0.5, 1.0, 0.2242], ["Si", 0.6667, 0.3333, 0.2242], ["Si", 0.8333, 0.6667, 0.2242], ["Si", 0.8333, 0.1667, 0.2242], ["C", 0.1667, 0.6667, 0.2382], ["C", 0.3333, 0.0, 0.2382], ["C", 0.1667, 0.1667, 0.2382], ["C", 0.3333, 0.5, 0.2382], ["C", 0.5, 0.8333, 0.2382], ["C", 0.5, 0.3333, 0.2382], ["C", 0.6667, 0.6667, 0.2382], ["C", 0.8333, 0.0, 0.2382], ["C", 0.6667, 0.1667, 0.2382], ["C", 0.8333, 0.5, 0.2382], ["C", 0.0, 0.8333, 0.2382], ["C", 0.0, 0.3333, 0.2382], ["H", 0.1667, 0.6667, 0.262], ["H", 0.3333, 0.0, 0.262], ["H", 0.1667, 0.1667, 0.262], ["H", 0.3333, 0.5, 0.262], ["H", 0.5, 0.8333, 0.262], ["H", 0.5, 0.3333, 0.262], ["H", 0.6667, 0.6667, 0.262], ["H", 0.8333, 0.0, 0.262], ["H", 0.6667, 0.1667, 0.262], ["H", 0.8333, 0.5, 0.262], ["H", 0.0, 0.8333, 0.262], ["H", 0.0, 0.3333, 0.262], ["O", 0.153, 0.8361, 0.6454], ["Si", 0.7277, 0.8656, 0.6974], ["O", 0.4028, 0.3119, 0.8421], ["O", 0.3331, 0.2624, 0.8971], ["O", 0.1569, 0.411, 0.742], ["O", 0.4074, 0.646, 0.7781], ["O", 0.7108, 0.4045, 0.8558], ["O", 0.7091, 0.9529, 0.7233], ["O", 0.1526, 0.0282, 0.6854], ["O", 0.8287, 0.0628, 0.9143], ["O", 0.3062, 0.3635, 0.7855], ["O", 0.7744, 0.2774, 0.9113], ["O", 0.9601, 0.8726, 0.7942], ["Al", 0.5045, 0.3318, 0.9411], ["O", 0.2268, 0.4004, 0.8577], ["Si", 0.3535, 0.1144, 0.8968], ["O", 0.7844, 0.0593, 0.818], ["O", 0.5145, 0.0206, 0.6454], ["Al", 0.362, 0.321, 0.6673], ["O", 0.657, 0.9005, 0.6675], ["O", 0.1715, 0.3631, 0.963], ["Si", 0.1811, 0.5126, 0.9503], ["O", 0.1379, 0.1169, 0.8547], ["O", 0.7007, 0.368, 0.646], ["Al", 0.1796, 0.6918, 0.6718], ["Si", 0.3824, 0.7437, 0.7513], ["Al", 0.0381, 0.1014, 0.6773], ["O", 0.0205, 0.5255, 0.8382], ["O", 0.8518, 0.6805, 0.648], ["O", 0.71, 0.7413, 0.9109], ["O", 0.0759, 0.1227, 0.7662], ["Al", 0.6943, 0.6231, 0.9379], ["Al", 0.7744, 0.4414, 0.8935], ["O", 0.3417, 0.1604, 0.6439], ["Al", 0.4844, 0.5214, 0.7779], ["O", 0.6617, 0.7128, 0.79], ["O", 0.533, 0.5083, 0.7406], ["Si", 0.1515, 0.4026, 0.7062], ["O", 0.1396, 0.9291, 0.7479], ["Al", 0.8381, 0.5181, 0.6675], ["O", 0.357, 0.205, 0.9635], ["Si", 0.3275, 0.6923, 0.8981], ["O", 0.6526, 0.3191, 0.9645], ["Al", 0.3669, 0.2599, 0.8041], ["O", 0.0273, 0.3062, 0.8051], ["O", 0.8957, 0.9164, 0.6912], ["Si", 0.8468, 0.205, 0.7976], ["Al", 0.1913, 0.9918, 0.843], ["O", 0.5478, 0.4152, 0.7988], ["Si", 0.8211, 0.714, 0.7882], ["O", 0.214, 0.5385, 0.9157], ["Al", 0.1294, 0.3011, 0.7718], ["O", 0.3212, 0.6502, 0.966], ["O", 0.2372, 0.9891, 0.9171], ["Al", 0.5608, 0.8077, 0.794], ["O", 0.1444, 0.5387, 0.6938], ["O", 0.3121, 0.6883, 0.6468], ["O", 0.9411, 0.2695, 0.8691], ["O", 0.8132, 0.6006, 0.813], ["Al", 0.0065, 0.8483, 0.67], ["O", 0.239, 0.0654, 0.8027], ["O", 0.7817, 0.305, 0.8065], ["O", 0.0352, 0.2399, 0.6958], ["Si", 0.6304, 0.7241, 0.8796], ["Al", 0.1629, 0.8136, 0.7249], ["O", 0.9719, 0.0267, 0.9626], ["Al", 0.3218, 0.0455, 0.6775], ["O", 0.4383, 0.2284, 0.6923], ["O", 0.69, 0.8673, 0.9628], ["O", 0.8121, 0.1508, 0.6449], ["O", 0.9912, 0.9899, 0.643], ["O", 0.9475, 0.5904, 0.8885], ["Al", 0.0682, 0.3816, 0.8433], ["O", 0.4927, 0.4761, 0.6476], ["O", 0.2323, 0.7385, 0.7502], ["Si", 0.0712, 0.6662, 0.8632], ["O", 0.0201, 0.7144, 0.6942], ["Al", 0.5923, 0.4562, 0.8381], ["O", 0.6695, 0.152, 0.6919], ["O", 0.5055, 0.1849, 0.9174], ["O", 0.3542, 0.0593, 0.8637], ["O", 0.8308, 0.6652, 0.7546], ["Si", 0.1014, 0.9945, 0.7757], ["Al", 0.6041, 0.2604, 0.7085], ["Si", 0.2647, 0.2758, 0.8646], ["O", 0.3199, 0.4206, 0.6959], ["O", 0.032, 0.5048, 0.9632], ["Al", 0.3154, 0.9176, 0.9401], ["O", 0.1887, 0.2917, 0.6473], ["Al", 0.4674, 0.5746, 0.7115], ["O", 0.8258, 0.1608, 0.7637], ["Si", 0.663, 0.0579, 0.6644], ["O", 0.5874, 0.1802, 0.7424], ["O", 0.7978, 0.1475, 0.9642], ["Si", 0.6721, 0.9681, 0.8449], ["Si", 0.8262, 0.0164, 0.9485], ["O", 0.6674, 0.0743, 0.8703], ["O", 0.61, 0.5967, 0.8582], ["O", 0.497, 0.0214, 0.9625], ["Al", 0.6628, 0.0674, 0.7434], ["O", 0.3794, 0.8307, 0.9185], ["O", 0.8336, 0.679, 0.9631], ["Si", 0.8114, 0.1712, 0.8903], ["O", 0.7314, 0.8749, 0.8617], ["O", 0.4265, 0.7043, 0.7203], ["Al", 0.6429, 0.178, 0.9416], ["O", 0.733, 0.4588, 0.7023], ["O", 0.2293, 0.6928, 0.8709], ["Al", 0.7141, 0.5826, 0.7259], ["O", 0.0846, 0.8061, 0.847], ["O", 0.4676, 0.6921, 0.886], ["O", 0.5242, 0.9006, 0.7647], ["O", 0.5293, 0.5021, 0.9614], ["O", 0.2934, 0.8792, 0.6942], ["O", 0.6558, 0.4645, 0.9176], ["O", 0.1816, 0.8278, 0.9658], ["Al", 0.8389, 0.4611, 0.8256], ["O", 0.6579, 0.6863, 0.7007], ["O", 0.9976, 0.5354, 0.6475], ["O", 0.526, 0.8602, 0.8275]]}, "structure_after_r2scan": {"lattice_angstrom": [[9.228, 5.328, 0.0], [-9.228, 5.328, 0.0], [0.0, 0.0, 44.93]], "sites_fractional": [["Si", 0.0001, 0.5037, 0.6111], ["Si", 0.1645, 0.8315, 0.6091], ["Si", 0.0014, 0.9988, 0.608], ["Si", 0.1718, 0.3259, 0.6122], ["Si", 0.3269, 0.665, 0.6119], ["Si", 0.333, 0.1615, 0.6081], ["Si", 0.496, 0.4925, 0.6124], ["Si", 0.6662, 0.8332, 0.6047], ["Si", 0.5012, 0.003, 0.6088], ["Si", 0.6723, 0.3387, 0.6109], ["Si", 0.8373, 0.6677, 0.6107], ["Si", 0.8308, 0.1663, 0.6093], ["C", 0.165, 0.6658, 0.5955], ["C", 0.3331, 0.9958, 0.5953], ["C", 0.1669, 0.1632, 0.5944], ["C", 0.3333, 0.4998, 0.5978], ["C", 0.4987, 0.8322, 0.5968], ["C", 0.5012, 0.3318, 0.5961], ["C", 0.6658, 0.6641, 0.5984], ["C", 0.8332, 0.9999, 0.5953], ["C", 0.6672, 0.1693, 0.5954], ["C", 0.8354, 0.5029, 0.5954], ["C", 0.9988, 0.832, 0.595], ["C", 0.0027, 0.3333, 0.5988], ["Si", 0.1657, 0.6658, 0.554], ["Si", 0.3332, 0.9993, 0.5536], ["Si", 0.167, 0.1664, 0.5535], ["Si", 0.3326, 0.4993, 0.5552], ["Si", 0.4993, 0.8327, 0.5537], ["Si", 0.5002, 0.3331, 0.5543], ["Si", 0.6662, 0.6655, 0.5541], ["Si", 0.8332, 0.0001, 0.5531], ["Si", 0.6666, 0.1681, 0.5538], ["Si", 0.8342, 0.5008, 0.554], ["Si", 0.0, 0.8324, 0.5536], ["Si", 0.0011, 0.3341, 0.5551], ["C", 0.1667, 0.5, 0.54], ["C", 0.3333, 0.8333, 0.54], ["C", 0.1667, 1.0, 0.54], ["C", 0.3333, 0.3333, 0.54], ["C", 0.5, 0.6667, 0.54], ["C", 0.5, 0.1667, 0.54], ["C", 0.6667, 0.5, 0.54], ["C", 0.8333, 0.8333, 0.54], ["C", 0.6667, 1.0, 0.54], ["C", 0.8333, 0.3333, 0.54], ["C", 0.0, 0.6667, 0.54], ["C", 0.0, 0.1667, 0.54], ["Si", 0.1667, 0.5, 0.4978], ["Si", 0.3333, 0.8333, 0.4978], ["Si", 0.1667, 1.0, 0.4978], ["Si", 0.3333, 0.3333, 0.4978], ["Si", 0.5, 0.6667, 0.4978], ["Si", 0.5, 0.1667, 0.4978], ["Si", 0.6667, 0.5, 0.4978], ["Si", 0.8333, 0.8333, 0.4978], ["Si", 0.6667, 1.0, 0.4978], ["Si", 0.8333, 0.3333, 0.4978], ["Si", 0.0, 0.6667, 0.4978], ["Si", 0.0, 0.1667, 0.4978], ["C", 0.1667, 0.6667, 0.4838], ["C", 0.3333, 0.0, 0.4838], ["C", 0.1667, 0.1667, 0.4838], ["C", 0.3333, 0.5, 0.4838], ["C", 0.5, 0.8333, 0.4838], ["C", 0.5, 0.3333, 0.4838], ["C", 0.6667, 0.6667, 0.4838], ["C", 0.8333, 0.0, 0.4838], ["C", 0.6667, 0.1667, 0.4838], ["C", 0.8333, 0.5, 0.4838], ["C", 0.0, 0.8333, 0.4838], ["C", 0.0, 0.3333, 0.4838], ["Si", 0.1667, 0.6667, 0.4418], ["Si", 0.3333, 0.0, 0.4418], ["Si", 0.1667, 0.1667, 0.4418], ["Si", 0.3333, 0.5, 0.4418], ["Si", 0.5, 0.8333, 0.4418], ["Si", 0.5, 0.3333, 0.4418], ["Si", 0.6667, 0.6667, 0.4418], ["Si", 0.8333, 0.0, 0.4418], ["Si", 0.6667, 0.1667, 0.4418], ["Si", 0.8333, 0.5, 0.4418], ["Si", 0.0, 0.8333, 0.4418], ["Si", 0.0, 0.3333, 0.4418], ["C", 1.0, 0.5, 0.4279], ["C", 0.1667, 0.8333, 0.4279], ["C", 0.0, 0.0, 0.4279], ["C", 0.1667, 0.3333, 0.4279], ["C", 0.3333, 0.6667, 0.4279], ["C", 0.3333, 0.1667, 0.4279], ["C", 0.5, 0.5, 0.4279], ["C", 0.6667, 0.8333, 0.4279], ["C", 0.5, 1.0, 0.4279], ["C", 0.6667, 0.3333, 0.4279], ["C", 0.8333, 0.6667, 0.4279], ["C", 0.8333, 0.1667, 0.4279], ["Si", 1.0, 0.5, 0.3858], ["Si", 0.1667, 0.8333, 0.3858], ["Si", 0.0, 0.0, 0.3858], ["Si", 0.1667, 0.3333, 0.3858], ["Si", 0.3333, 0.6667, 0.3858], ["Si", 0.3333, 0.1667, 0.3858], ["Si", 0.5, 0.5, 0.3858], ["Si", 0.6667, 0.8333, 0.3858], ["Si", 0.5, 1.0, 0.3858], ["Si", 0.6667, 0.3333, 0.3858], ["Si", 0.8333, 0.6667, 0.3858], ["Si", 0.8333, 0.1667, 0.3858], ["C", 0.1667, 0.6667, 0.3717], ["C", 0.3333, 0.0, 0.3717], ["C", 0.1667, 0.1667, 0.3717], ["C", 0.3333, 0.5, 0.3717], ["C", 0.5, 0.8333, 0.3717], ["C", 0.5, 0.3333, 0.3717], ["C", 0.6667, 0.6667, 0.3717], ["C", 0.8333, 0.0, 0.3717], ["C", 0.6667, 0.1667, 0.3717], ["C", 0.8333, 0.5, 0.3717], ["C", 0.0, 0.8333, 0.3717], ["C", 0.0, 0.3333, 0.3717], ["H", 0.1667, 0.6667, 0.3479], ["H", 0.3333, 0.0, 0.3479], ["H", 0.1667, 0.1667, 0.3479], ["H", 0.3333, 0.5, 0.3479], ["H", 0.5, 0.8333, 0.3479], ["H", 0.5, 0.3333, 0.3479], ["H", 0.6667, 0.6667, 0.3479], ["H", 0.8333, 0.0, 0.3479], ["H", 0.6667, 0.1667, 0.3479], ["H", 0.8333, 0.5, 0.3479], ["H", 0.0, 0.8333, 0.3479], ["H", 0.0, 0.3333, 0.3479], ["Si", 0.0038, 0.5019, 0.9997], ["Si", 0.168, 0.8325, 0.0008], ["Si", 0.9969, 0.0038, 0.9991], ["Si", 0.1671, 0.3348, 0.9998], ["Si", 0.3317, 0.6647, 0.0019], ["Si", 0.3355, 0.1724, 0.9991], ["Si", 0.5042, 0.5003, 0.9991], ["Si", 0.6681, 0.8371, 0.0], ["Si", 0.496, 0.0012, 1.0], ["Si", 0.665, 0.3325, 0.0013], ["Si", 0.8352, 0.6698, 0.9987], ["Si", 0.8281, 0.1661, 0.002], ["C", 0.166, 0.6657, 0.0156], ["C", 0.333, 0.0035, 0.014], ["C", 0.1657, 0.1675, 0.0127], ["C", 0.3363, 0.4988, 0.0141], ["C", 0.4996, 0.835, 0.013], ["C", 0.5018, 0.3361, 0.0147], ["C", 0.6671, 0.6694, 0.0131], ["C", 0.8321, 0.0017, 0.015], ["C", 0.6636, 0.166, 0.0147], ["C", 0.8349, 0.5011, 0.0126], ["C", 0.0003, 0.8368, 0.0127], ["C", 0.9981, 0.332, 0.0138], ["Si", 0.1661, 0.666, 0.0566], ["Si", 0.3335, 0.001, 0.0558], ["Si", 0.1664, 0.1666, 0.0554], ["Si", 0.3343, 0.4992, 0.056], ["Si", 0.4999, 0.8336, 0.0558], ["Si", 0.5001, 0.3339, 0.0562], ["Si", 0.6664, 0.667, 0.0555], ["Si", 0.8333, 0.0001, 0.0565], ["Si", 0.6656, 0.1662, 0.0565], ["Si", 0.834, 0.5004, 0.0555], ["Si", 0.9999, 0.8342, 0.0554], ["Si", 0.9996, 0.333, 0.056], ["C", 0.1667, 0.5, 0.0699], ["C", 0.3333, 0.8333, 0.0699], ["C", 0.1667, 1.0, 0.0699], ["C", 0.3333, 0.3333, 0.0699], ["C", 0.5, 0.6667, 0.0699], ["C", 0.5, 0.1667, 0.0699], ["C", 0.6667, 0.5, 0.0699], ["C", 0.8333, 0.8333, 0.0699], ["C", 0.6667, 1.0, 0.0699], ["C", 0.8333, 0.3333, 0.0699], ["C", 0.0, 0.6667, 0.0699], ["C", 0.0, 0.1667, 0.0699], ["Si", 0.1667, 0.5, 0.1121], ["Si", 0.3333, 0.8333, 0.1121], ["Si", 0.1667, 1.0, 0.1121], ["Si", 0.3333, 0.3333, 0.1121], ["Si", 0.5, 0.6667, 0.1121], ["Si", 0.5, 0.1667, 0.1121], ["Si", 0.6667, 0.5, 0.1121], ["Si", 0.8333, 0.8333, 0.1121], ["Si", 0.6667, 1.0, 0.1121], ["Si", 0.8333, 0.3333, 0.1121], ["Si", 0.0, 0.6667, 0.1121], ["Si", 0.0, 0.1667, 0.1121], ["C", 0.1667, 0.6667, 0.1261], ["C", 0.3333, 0.0, 0.1261], ["C", 0.1667, 0.1667, 0.1261], ["C", 0.3333, 0.5, 0.1261], ["C", 0.5, 0.8333, 0.1261], ["C", 0.5, 0.3333, 0.1261], ["C", 0.6667, 0.6667, 0.1261], ["C", 0.8333, 0.0, 0.1261], ["C", 0.6667, 0.1667, 0.1261], ["C", 0.8333, 0.5, 0.1261], ["C", 0.0, 0.8333, 0.1261], ["C", 0.0, 0.3333, 0.1261], ["Si", 0.1667, 0.6667, 0.1681], ["Si", 0.3333, 0.0, 0.1681], ["Si", 0.1667, 0.1667, 0.1681], ["Si", 0.3333, 0.5, 0.1681], ["Si", 0.5, 0.8333, 0.1681], ["Si", 0.5, 0.3333, 0.1681], ["Si", 0.6667, 0.6667, 0.1681], ["Si", 0.8333, 0.0, 0.1681], ["Si", 0.6667, 0.1667, 0.1681], ["Si", 0.8333, 0.5, 0.1681], ["Si", 0.0, 0.8333, 0.1681], ["Si", 0.0, 0.3333, 0.1681], ["C", 1.0, 0.5, 0.182], ["C", 0.1667, 0.8333, 0.182], ["C", 0.0, 0.0, 0.182], ["C", 0.1667, 0.3333, 0.182], ["C", 0.3333, 0.6667, 0.182], ["C", 0.3333, 0.1667, 0.182], ["C", 0.5, 0.5, 0.182], ["C", 0.6667, 0.8333, 0.182], ["C", 0.5, 1.0, 0.182], ["C", 0.6667, 0.3333, 0.182], ["C", 0.8333, 0.6667, 0.182], ["C", 0.8333, 0.1667, 0.182], ["Si", 1.0, 0.5, 0.2242], ["Si", 0.1667, 0.8333, 0.2242], ["Si", 0.0, 0.0, 0.2242], ["Si", 0.1667, 0.3333, 0.2242], ["Si", 0.3333, 0.6667, 0.2242], ["Si", 0.3333, 0.1667, 0.2242], ["Si", 0.5, 0.5, 0.2242], ["Si", 0.6667, 0.8333, 0.2242], ["Si", 0.5, 1.0, 0.2242], ["Si", 0.6667, 0.3333, 0.2242], ["Si", 0.8333, 0.6667, 0.2242], ["Si", 0.8333, 0.1667, 0.2242], ["C", 0.1667, 0.6667, 0.2382], ["C", 0.3333, 0.0, 0.2382], ["C", 0.1667, 0.1667, 0.2382], ["C", 0.3333, 0.5, 0.2382], ["C", 0.5, 0.8333, 0.2382], ["C", 0.5, 0.3333, 0.2382], ["C", 0.6667, 0.6667, 0.2382], ["C", 0.8333, 0.0, 0.2382], ["C", 0.6667, 0.1667, 0.2382], ["C", 0.8333, 0.5, 0.2382], ["C", 0.0, 0.8333, 0.2382], ["C", 0.0, 0.3333, 0.2382], ["H", 0.1667, 0.6667, 0.262], ["H", 0.3333, 0.0, 0.262], ["H", 0.1667, 0.1667, 0.262], ["H", 0.3333, 0.5, 0.262], ["H", 0.5, 0.8333, 0.262], ["H", 0.5, 0.3333, 0.262], ["H", 0.6667, 0.6667, 0.262], ["H", 0.8333, 0.0, 0.262], ["H", 0.6667, 0.1667, 0.262], ["H", 0.8333, 0.5, 0.262], ["H", 0.0, 0.8333, 0.262], ["H", 0.0, 0.3333, 0.262], ["O", 0.1531, 0.8321, 0.6457], ["Si", 0.7192, 0.8485, 0.6969], ["O", 0.3934, 0.2956, 0.8422], ["O", 0.3243, 0.2467, 0.897], ["O", 0.147, 0.3916, 0.742], ["O", 0.399, 0.6261, 0.7778], ["O", 0.7022, 0.3844, 0.8558], ["O", 0.6996, 0.934, 0.723], ["O", 0.1458, 0.0121, 0.6868], ["O", 0.8246, 0.0509, 0.9146], ["O", 0.2989, 0.3451, 0.7855], ["O", 0.7664, 0.262, 0.911], ["O", 0.9509, 0.8543, 0.7948], ["Al", 0.5009, 0.3218, 0.9417], ["O", 0.2173, 0.3835, 0.8581], ["Si", 0.3474, 0.101, 0.8971], ["O", 0.7827, 0.0432, 0.819], ["O", 0.5118, 0.0129, 0.6455], ["Al", 0.357, 0.3118, 0.6666], ["O", 0.6551, 0.8894, 0.6667], ["O", 0.1689, 0.3574, 0.9634], ["Si", 0.1776, 0.5057, 0.9506], ["O", 0.1289, 0.0996, 0.8548], ["O", 0.7032, 0.3633, 0.6462], ["Al", 0.1746, 0.6755, 0.6713], ["Si", 0.3735, 0.724, 0.7511], ["Al", 0.0279, 0.0806, 0.6793], ["O", 0.0129, 0.5079, 0.8382], ["O", 0.8509, 0.6737, 0.648], ["O", 0.6983, 0.7262, 0.9115], ["O", 0.0682, 0.1033, 0.7663], ["Al", 0.6913, 0.6111, 0.9381], ["Al", 0.767, 0.4258, 0.8933], ["O", 0.3329, 0.1504, 0.6442], ["Al", 0.477, 0.5014, 0.778], ["O", 0.6521, 0.6918, 0.7907], ["O", 0.5272, 0.4917, 0.7407], ["Si", 0.1453, 0.3865, 0.7062], ["O", 0.1311, 0.9075, 0.7488], ["Al", 0.839, 0.5118, 0.6681], ["O", 0.3525, 0.1985, 0.9638], ["Si", 0.3219, 0.6789, 0.8977], ["O", 0.6484, 0.3098, 0.9646], ["Al", 0.3584, 0.241, 0.8043], ["O", 0.0207, 0.2879, 0.8049], ["O", 0.8875, 0.8975, 0.6916], ["Si", 0.84, 0.1852, 0.7979], ["Al", 0.1833, 0.9747, 0.8436], ["O", 0.5399, 0.3948, 0.799], ["Si", 0.8129, 0.6955, 0.7886], ["O", 0.2085, 0.5281, 0.9159], ["Al", 0.1221, 0.2819, 0.7719], ["O", 0.3176, 0.6439, 0.966], ["O", 0.232, 0.9745, 0.9174], ["Al", 0.5509, 0.7867, 0.7939], ["O", 0.139, 0.5225, 0.6935], ["O", 0.3105, 0.6801, 0.6468], ["O", 0.9322, 0.2532, 0.8689], ["O", 0.8048, 0.5804, 0.8131], ["Al", 0.0032, 0.8348, 0.6696], ["O", 0.2301, 0.0471, 0.8032], ["O", 0.775, 0.2852, 0.8069], ["O", 0.0282, 0.2245, 0.6955], ["Si", 0.6218, 0.7051, 0.8798], ["Al", 0.1559, 0.7962, 0.7248], ["O", 0.9709, 0.022, 0.9629], ["Al", 0.315, 0.0323, 0.6775], ["O", 0.4347, 0.2148, 0.6922], ["O", 0.6887, 0.8616, 0.9632], ["O", 0.8082, 0.1432, 0.645], ["O", 0.9906, 0.985, 0.6437], ["O", 0.9407, 0.573, 0.8884], ["Al", 0.0598, 0.3637, 0.8431], ["O", 0.4912, 0.4702, 0.648], ["O", 0.2226, 0.7172, 0.7498], ["Si", 0.0637, 0.649, 0.8629], ["O", 0.0119, 0.6966, 0.6938], ["Al", 0.5836, 0.4368, 0.8383], ["O", 0.666, 0.1382, 0.6922], ["O", 0.4991, 0.173, 0.9179], ["O", 0.3468, 0.0441, 0.864], ["O", 0.8231, 0.6486, 0.7549], ["Si", 0.0927, 0.9749, 0.7762], ["Al", 0.5991, 0.2452, 0.7087], ["Si", 0.2552, 0.2586, 0.8647], ["O", 0.3129, 0.403, 0.6967], ["O", 0.0296, 0.4998, 0.9634], ["Al", 0.3135, 0.9049, 0.9399], ["O", 0.1929, 0.2954, 0.6467], ["Al", 0.461, 0.5575, 0.7117], ["O", 0.8154, 0.1373, 0.7643], ["Si", 0.6597, 0.0475, 0.6642], ["O", 0.5804, 0.1622, 0.7425], ["O", 0.796, 0.1413, 0.9642], ["Si", 0.6666, 0.9494, 0.8449], ["Si", 0.8244, 0.0096, 0.9489], ["O", 0.6592, 0.0538, 0.8706], ["O", 0.6048, 0.5764, 0.8592], ["O", 0.4945, 0.0117, 0.9625], ["Al", 0.6539, 0.0479, 0.7437], ["O", 0.3773, 0.8188, 0.9179], ["O", 0.8307, 0.6709, 0.9631], ["Si", 0.8032, 0.1549, 0.8902], ["O", 0.7238, 0.8544, 0.8616], ["O", 0.4186, 0.6859, 0.72], ["Al", 0.6393, 0.1682, 0.942], ["O", 0.7295, 0.4443, 0.7027], ["O", 0.223, 0.6786, 0.8706], ["Al", 0.7082, 0.5666, 0.7261], ["O", 0.0762, 0.7891, 0.8472], ["O", 0.4579, 0.6723, 0.885], ["O", 0.5149, 0.8803, 0.7646], ["O", 0.5275, 0.4944, 0.9617], ["O", 0.2865, 0.8649, 0.6945], ["O", 0.6521, 0.4521, 0.9178], ["O", 0.1817, 0.8215, 0.966], ["Al", 0.8307, 0.4415, 0.8256], ["O", 0.6503, 0.6696, 0.7005], ["O", 0.9989, 0.5312, 0.6474], ["O", 0.5208, 0.8432, 0.8273]]}, "definitions": "The barrier for holes is the channel's valence edge less the insulator's, and that for electrons is the insulator's conduction edge less the channel's. By our own rule, the glass's valence edge passes over one filled level for every 20 anions, which in oxides usually puts it 0.2 to 0.7 eV under the highest, and with nitrogen can put it further. Its conduction edge passes over up to as many empty levels that are spread over fewer than ten atoms.", "notes_on_the_results": {"known_limit": "Against 12 measured cases on GaN and SiC, ten of this method's conduction edges were within about 0.8 eV, as often high as low. MgO's was about 3 eV too low, and that of an oxide of Al and Ti 1.5 eV too high. So a change in the barrier for electrons between insulators was no better than predicting none. "}, "run_times": ["r²SCAN and HSE06 on the channel's crystal (8 atoms): 8 s on 16 vCPUs (Intel Xeon).", "melt, quench and vibrations of the glass with PET-MAD, 6 runs (116 atoms): 2,317 to 2,415 s each on 4 vCPUs (AMD EPYC).", "r²SCAN relaxation of the glass in the DFT code, 6 runs (116 atoms): 118 to 211 s each on 16 vCPUs (AMD EPYC, Intel Xeon).", "levels of the glass in the DFT code, once with HSE06 and twice with dielectric-dependent PBE0, 6 runs (116 atoms): 167 to 314 s each on 16 vCPUs (AMD EPYC, Intel Xeon).", "melt and quench of the insulator on the channel with PET-MAD, 10 runs (288 atoms): 636 to 1,595 s each on 16 vCPUs (AMD EPYC, Intel Xeon).", "r²SCAN relaxation of the stack in the DFT code, 10 runs (384 atoms): 119 to 288 s each on 16 vCPUs (AMD EPYC, Intel Xeon)."]}